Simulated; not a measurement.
{"material": "amorphous Zr₀.₇Y₀.₃O₁.₈₅ on Ge", "family": "amorphous insulators on silicon, germanium and other cubic channels", "design": {"channel": "Ge", "host": "Zr", "guest": "Y", "share": 0.3, "nitrogen": 0}, "what": "one cell of amorphous Zr₀.₇Y₀.₃O₁.₈₅", "formula": "Y10Zr24O63", "method": "Quenched from the melt with the learned potential PET-MAD, which also gave the vibrations, and relaxed with its cell in r²SCAN (our DFT code). The gap with vibrations is from one snapshot, so its difference from the gap at rest is noisy. A gap is at Γ. It passes over one filled level for every 20 anions, and up to as many empty ones that are spread over fewer than ten atoms. The optical permittivity is from r²SCAN in VASP.", "check_against_measurements": {"summary": "This method failed its check, against internal photoemission from one group on 12 channels and photoemission from seven groups on silicon. Between channels, a change in the insulator's conduction edge over the channel's valence edge was 0.68 eV off (root mean square), where 0.5 was allowed and predicting no change gives 0.70. A change of insulator was 0.69 eV off for electrons, against 0.64, and 0.87 for holes, against 0.92. Without silica, both were about twice as far off as predicting no change. Against internal photoemission, the conduction edges of insulators other than silica lay 0.5 eV too low on silicon, on average, and 0.5 eV too high on germanium. Barriers for holes were 0.7 eV too high on average, and Al₂O₃'s and HfO₂'s on silicon 0.9 to 2.3 eV too high. Nine of the alloy channels weren't compared, SiGe among them. The channel's gap, which the barrier for electrons subtracts, is unchecked, as are the density, the permittivity and the bonds.", "properties": {}}, "caveats": ["By our own rule, a cell is partly crystallised if its cations' strongest Bragg peak is over half a perfect crystal's. Glassy ones have 0.15 to 0.4 of it, and some lie between.", "The hybrid's gaps of these glasses can miss those of real films by about 2 eV either way. Silica's is 9.9 eV against a measured 8.9 (Afanas'ev and Stesmans, 2000)."], "quench_ps": 13.8, "partly_crystallised": false, "density_g_cm3": 5.105, "optical_permittivity_zz": 4.17, "gap_ev": {"r2scan": 4.507, "hse06": 5.586, "dielectric_dependent_pbe0": 6.255, "dielectric_dependent_pbe0_with_vibrations": 6.029}, "cations": {"Y": {"anions_around": 6.4, "median_bond_angstrom": 2.292}, "Zr": {"anions_around": 6.542, "median_bond_angstrom": 2.126}}, "largest_force_left_ev_angstrom": 0.04, "structure_from_learned_potential": {"lattice_angstrom": [[11.031, 0.0, 0.0], [0.0, 11.031, 0.0], [0.0, 0.0, 11.031]], "sites_fractional": [["O", 0.861, 0.7261, 0.106], ["Zr", 0.1388, 0.0485, 0.6167], ["O", 0.2474, 0.3652, 0.6179], ["O", 0.6225, 0.8081, 0.0251], ["Zr", 0.5312, 0.6591, 0.0948], ["Zr", 0.1978, 0.7458, 0.5081], ["O", 0.0751, 0.1299, 0.1611], ["Zr", 0.3517, 0.6122, 0.8089], ["O", 0.9201, 0.9066, 0.2669], ["O", 0.9311, 0.1254, 0.3486], ["Y", 0.8762, 0.2373, 0.5262], ["O", 0.7121, 0.894, 0.3559], ["O", 0.5734, 0.3591, 0.9375], ["O", 0.7252, 0.6086, 0.5688], ["O", 0.3731, 0.7421, 0.1606], ["Y", 0.2025, 0.8044, 0.9819], ["Zr", 0.3434, 0.1853, 0.4284], ["Zr", 0.8696, 0.9524, 0.4519], ["O", 0.9722, 0.1677, 0.9627], ["Zr", 0.5452, 0.3813, 0.3114], ["O", 0.5795, 0.0996, 0.9306], ["O", 0.8229, 0.9873, 0.0529], ["O", 0.1686, 0.6341, 0.8585], ["Y", 0.4832, 0.9334, 0.9373], ["O", 0.46, 0.0179, 0.4368], ["O", 0.7216, 0.4233, 0.2909], ["O", 0.0443, 0.3817, 0.8432], ["O", 0.2925, 0.4282, 0.8518], ["O", 0.333, 0.2232, 0.9435], ["Zr", 0.7976, 0.6383, 0.915], ["O", 0.5378, 0.9457, 0.2075], ["O", 0.2507, 0.4285, 0.1174], ["Y", 0.5789, 0.6756, 0.4318], ["O", 0.8977, 0.6257, 0.3216], ["O", 0.8155, 0.4827, 0.8153], ["O", 0.501, 0.2812, 0.1512], ["O", 0.3473, 0.3693, 0.3848], ["O", 0.4904, 0.0009, 0.7405], ["O", 0.0644, 0.9175, 0.466], ["Zr", 0.7179, 0.7951, 0.6891], ["Zr", 0.6336, 0.1426, 0.7455], ["Y", 0.1009, 0.4907, 0.6863], ["Y", 0.1693, 0.1063, 0.9814], ["O", 0.0797, 0.9376, 0.9176], ["O", 0.2611, 0.613, 0.6311], ["O", 0.1508, 0.1524, 0.4616], ["Zr", 0.3192, 0.2579, 0.7581], ["O", 0.9559, 0.0789, 0.624], ["Zr", 0.885, 0.3343, 0.9144], ["Zr", 0.4029, 0.3809, 0.0172], ["O", 0.9478, 0.4347, 0.5511], ["O", 0.3123, 0.8528, 0.4084], ["O", 0.6553, 0.6619, 0.8017], ["O", 0.9199, 0.499, 0.0354], ["O", 0.6579, 0.686, 0.2422], ["O", 0.3662, 0.6302, 0.4279], ["O", 0.1261, 0.6605, 0.1096], ["Zr", 0.3588, 0.9168, 0.2383], ["Y", 0.8941, 0.9952, 0.8645], ["O", 0.683, 0.5589, 0.0423], ["O", 0.4307, 0.5667, 0.9727], ["O", 0.0391, 0.6629, 0.5936], ["Y", 0.1215, 0.4964, 0.9893], ["O", 0.7268, 0.2787, 0.6424], ["O", 0.7408, 0.0833, 0.4888], ["O", 0.1284, 0.6661, 0.3568], ["O", 0.3183, 0.9645, 0.0446], ["Y", 0.2806, 0.579, 0.2469], ["Zr", 0.373, 0.4837, 0.5383], ["O", 0.8421, 0.8032, 0.5512], ["O", 0.7284, 0.9738, 0.7376], ["O", 0.4945, 0.2629, 0.7125], ["O", 0.288, 0.0885, 0.2824], ["O", 0.532, 0.2234, 0.3997], ["Zr", 0.897, 0.6055, 0.5043], ["O", 0.1737, 0.1371, 0.7745], ["Zr", 0.618, 0.0614, 0.3522], ["O", 0.7655, 0.2026, 0.8636], ["Zr", 0.4154, 0.9354, 0.5932], ["O", 0.3269, 0.1159, 0.5995], ["O", 0.5504, 0.479, 0.4737], ["O", 0.814, 0.2937, 0.0861], ["O", 0.8553, 0.7866, 0.8258], ["Zr", 0.6388, 0.2264, 0.0388], ["Zr", 0.7994, 0.5423, 0.1819], ["Zr", 0.0219, 0.7516, 0.2293], ["Zr", 0.1041, 0.0399, 0.3156], ["O", 0.1561, 0.8843, 0.2113], ["Y", 0.6497, 0.4574, 0.6971], ["O", 0.7062, 0.1274, 0.2067], ["O", 0.4728, 0.5195, 0.2094], ["O", 0.4663, 0.5265, 0.6928], ["O", 0.2395, 0.8867, 0.6369], ["Zr", 0.8913, 0.1334, 0.1454], ["O", 0.5528, 0.8058, 0.5821], ["Zr", 0.7367, 0.8608, 0.1701], ["O", 0.3705, 0.7841, 0.8654]]}, "structure_after_r2scan": {"lattice_angstrom": [[11.446, 0.478, -0.19], [0.478, 10.7, -0.159], [-0.19, -0.159, 10.879]], "sites_fractional": [["O", 0.8293, 0.7406, 0.0933], ["Zr", 0.1253, 0.0418, 0.6326], ["O", 0.2649, 0.3417, 0.5981], ["O", 0.6059, 0.788, 0.0062], ["Zr", 0.5266, 0.6529, 0.096], ["Zr", 0.2129, 0.7318, 0.5205], ["O", 0.0698, 0.1386, 0.1678], ["Zr", 0.3589, 0.5902, 0.8252], ["O", 0.9415, 0.9389, 0.2567], ["O", 0.9187, 0.1463, 0.3515], ["Y", 0.8963, 0.2448, 0.5329], ["O", 0.7368, 0.8967, 0.3337], ["O", 0.5305, 0.2485, 0.865], ["O", 0.7362, 0.634, 0.5458], ["O", 0.3663, 0.7317, 0.1687], ["Y", 0.1974, 0.8007, 0.9827], ["Zr", 0.36, 0.2051, 0.4469], ["Zr", 0.8726, 0.9593, 0.4386], ["O", 0.9655, 0.1746, 0.9585], ["Zr", 0.5847, 0.3808, 0.3029], ["O", 0.601, 0.0224, 0.0117], ["O", 0.8252, 0.9985, 0.0371], ["O", 0.1822, 0.6162, 0.8706], ["Y", 0.449, 0.9509, 0.9341], ["O", 0.4768, 0.0395, 0.467], ["O", 0.7451, 0.4416, 0.3063], ["O", 0.0304, 0.3937, 0.8493], ["O", 0.3042, 0.3942, 0.8371], ["O", 0.3393, 0.1733, 0.9481], ["Zr", 0.7574, 0.6715, 0.9172], ["O", 0.5224, 0.9357, 0.2276], ["O", 0.2605, 0.4151, 0.109], ["Y", 0.5665, 0.6716, 0.4153], ["O", 0.917, 0.6458, 0.3214], ["O", 0.7982, 0.4993, 0.8309], ["O", 0.5375, 0.3086, 0.1197], ["O", 0.3476, 0.3863, 0.3811], ["O", 0.4487, 0.0293, 0.7506], ["O", 0.0678, 0.9178, 0.4661], ["Zr", 0.718, 0.8164, 0.6678], ["Zr", 0.6325, 0.1801, 0.7122], ["Y", 0.1203, 0.4696, 0.6886], ["Y", 0.1551, 0.1127, 0.9777], ["O", 0.0826, 0.944, 0.8953], ["O", 0.2735, 0.5894, 0.6479], ["O", 0.0933, 0.1682, 0.4976], ["Zr", 0.3427, 0.2127, 0.7473], ["O", 0.9476, 0.0758, 0.6533], ["Zr", 0.8772, 0.3473, 0.9288], ["Zr", 0.3937, 0.3424, 0.0036], ["O", 0.9502, 0.4423, 0.5633], ["O", 0.3284, 0.8566, 0.4235], ["O", 0.6438, 0.6932, 0.7738], ["O", 0.9259, 0.4789, 0.0669], ["O", 0.6509, 0.6958, 0.2367], ["O", 0.3708, 0.6268, 0.454], ["O", 0.1034, 0.6773, 0.0995], ["Zr", 0.3452, 0.9154, 0.2443], ["Y", 0.8898, 0.0081, 0.8454], ["O", 0.6829, 0.5475, 0.0436], ["O", 0.4438, 0.5265, 0.9844], ["O", 0.0625, 0.654, 0.5874], ["Y", 0.108, 0.4965, 0.0018], ["O", 0.7314, 0.3001, 0.6374], ["O", 0.7422, 0.0902, 0.4889], ["O", 0.1517, 0.6663, 0.3535], ["O", 0.2978, 0.9623, 0.0565], ["Y", 0.3007, 0.5554, 0.2651], ["Zr", 0.3956, 0.4641, 0.5566], ["O", 0.8607, 0.8176, 0.554], ["O", 0.7039, 0.9997, 0.7233], ["O", 0.4747, 0.2559, 0.616], ["O", 0.2767, 0.098, 0.3168], ["O", 0.5252, 0.2249, 0.3604], ["Zr", 0.9115, 0.6197, 0.5034], ["O", 0.1768, 0.1535, 0.7744], ["Zr", 0.6149, 0.0519, 0.3587], ["O", 0.7546, 0.2071, 0.8613], ["Zr", 0.4058, 0.9321, 0.5874], ["O", 0.2954, 0.0977, 0.5834], ["O", 0.5657, 0.4721, 0.4786], ["O", 0.7964, 0.2831, 0.0891], ["O", 0.8371, 0.8, 0.8211], ["Zr", 0.6525, 0.1914, 0.0193], ["Zr", 0.8001, 0.5649, 0.1877], ["Zr", 0.0359, 0.7675, 0.2417], ["Zr", 0.0997, 0.0606, 0.3334], ["O", 0.163, 0.8914, 0.2284], ["Y", 0.6721, 0.4984, 0.6702], ["O", 0.7034, 0.107, 0.2065], ["O", 0.4952, 0.5367, 0.2463], ["O", 0.4879, 0.5115, 0.714], ["O", 0.2442, 0.8729, 0.6483], ["Zr", 0.8921, 0.1269, 0.1534], ["O", 0.5583, 0.819, 0.5651], ["Zr", 0.7046, 0.8945, 0.1358], ["O", 0.374, 0.7647, 0.8912]]}, "run_times": ["r²SCAN and HSE06 on the channel's crystal in our DFT code (8 atoms): 44 s on 16 vCPUs (Intel Xeon).", "melt, quench and vibrations of the glass with PET-MAD, 6 runs (97 atoms): 1,928 to 1,986 s each on 4 vCPUs (AMD EPYC).", "r²SCAN relaxation of the glass in our DFT code, 6 runs (97 atoms): 87 to 364 s each on 16 vCPUs (AMD EPYC, Intel Xeon).", "levels of the glass in our DFT code, once with HSE06 and twice with dielectric-dependent PBE0, 6 runs (97 atoms): 186 to 723 s each on 16 vCPUs (AMD EPYC, Intel Xeon).", "melt and quench of the insulator on the channel with PET-MAD, 10 runs (218 atoms): 545 to 1,784 s each on 16 vCPUs (AMD EPYC, Intel Xeon).", "r²SCAN relaxation of the stack in our DFT code, 10 runs (218 atoms): 170 to 434 s each on 16 vCPUs (AMD EPYC, Intel Xeon)."]}